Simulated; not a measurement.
{"formula": "CoCr3(PO4)4", "space_group": "Pm", "property": "orbital make-up of the electronic states", "method": {"name": "r²SCAN+U (U = 2.3 eV on Co and 1 eV on Cr), with Löwdin's projections of the states", "program": "our DFT code", "known_error": "In our tests on eleven compounds of Cr to Ni, VASP's U, which acts on other orbitals than our DFT code's, gave the d states 1 to 9 points more of the valence edge, in one made the lowest empty state another band's, and moved the d states' centre up by up to 0.4 eV and the anion's p down by up to 0.6 in the five where those were compared, while another choice of orbitals often changes a share by 10 to 60% of itself."}, "notes": ["Our DFT code projects the states on free atoms' orbitals, made orthogonal by Löwdin's method, and our own script averages over energy, so counts and shares are approximate.", "A shell's centre is the mean energy of the middle 80% of its filled states, over all its element's atoms, and its marks are the means around their 10% and 90% points. Its count includes its share of the bonds, so a formally empty shell has one too.", "What a shell has below the lowest energy that is counted, as in the 2s bands of N, O and F, is left out, so its count can be short.", "Energies are from the valence-band top, and states are counted down to −12 eV. A shell may have gaps between its marks, so its centre is a mean and needn't be a level. Weight in a distant band can pull a mark far out, and the centre too.", "The U lowers the filled states of the shell that it acts on and raises the empty ones, so these figures depend on its size.", "The shares of the highest filled and the lowest empty state are means over any states that are degenerate with them. Those within 0.3 eV can differ, since a flatter band nearby can outweigh that state.", "The rest of the states lies in shells that aren't named, such as most elements' outer s, or in no orbital, as between the atoms. Most metals' empty p shells aren't projected on, so their neighbours' counts and shares take in part of that weight.", "The remaining notes are on the crystal's structure and ground state.", "In our tests on oxides, the gap in r²SCAN with a U missed measured ones by 0.5 eV on average, and was about as often too wide as too narrow.", "r²SCAN+U can choose the wrong magnetic order, or give one to a crystal that really has none."], "caution": "The crystal's structure or ground state is in some doubt; see the notes after the results.", "values": {"filled_shells": {"Co 3d": {"electrons_per_atom": 6.8, "centre_eV": -5.44, "lower_mark_eV": -7.9, "upper_mark_eV": -2.0}, "Cr 3d": {"electrons_per_atom": 4.0, "centre_eV": -2.48, "lower_mark_eV": -6.1, "upper_mark_eV": -0.4}, "P 3p": {"electrons_per_atom": 1.0, "centre_eV": -6.03, "lower_mark_eV": -7.3, "upper_mark_eV": -3.0}, "O 2p": {"electrons_per_atom": 5.0, "centre_eV": -3.88, "lower_mark_eV": -7.3, "upper_mark_eV": -1.4}}, "shares_within_0.3_eV_of_the_valence_band_top_percent": {"O 2p": 53, "Cr 3d": 42, "Co 3d": 2, "the rest": 2}, "shares_within_0.3_eV_of_the_conduction_band_bottom_percent": {"Co 3d": 81, "O 2p": 16, "Cr 3d": 1, "P 3p": 1, "the rest": 1}, "shares_of_the_highest_filled_state_percent": {"O 2p": 53, "Cr 3d": 43, "Co 3d": 1, "the rest": 3}, "shares_of_the_lowest_empty_state_percent": {"Co 3d": 83, "O 2p": 14, "Cr 3d": 1, "P 3p": 1, "the rest": 1}, "other_spins_edge_below_the_valence_band_top_eV": 0.89, "other_spins_edge_above_the_conduction_band_bottom_eV": 2.83, "top_and_bottom_have_opposite_spins": false}, "structure": {"cell": {"a": 4.719, "b": 5.658, "c": 9.702, "beta": 90.85}, "sites": [["Co", "1a", -0.0061, 0, 0.0096], ["Cr", "1a", 0.3906, 0, 0.5087], ["Cr", "1b", 0.4971, 0.5, 0.0473], ["Cr", "1b", 0.8923, 0.5, 0.5474], ["P", "1a", 0.5558, 0, 0.1893], ["P", "1a", 0.8364, 0, 0.6895], ["P", "1b", 0.0633, 0.5, 0.867], ["P", "1b", 0.3252, 0.5, 0.3648], ["O", "1a", 0.1508, 0, 0.6661], ["O", "1a", 0.2367, 0, 0.1616], ["O", "1a", 0.614, 0, 0.3426], ["O", "1a", 0.7806, 0, 0.8433], ["O", "1b", 0.1216, 0.5, 0.7139], ["O", "1b", 0.2583, 0.5, 0.2126], ["O", "1b", 0.6413, 0.5, 0.3902], ["O", "1b", 0.7482, 0.5, 0.8918], ["O", "2c", 0.2208, 0.2907, 0.9418], ["O", "2c", 0.1739, 0.2899, 0.4426], ["O", "2c", 0.7025, 0.2123, 0.1157], ["O", "2c", 0.6794, 0.2098, 0.6137]], "relaxed_in": "r²SCAN+U (U = 2.3 eV on Co and 1 eV on Cr)", "starting_structure": "a calculated one from the Materials Project"}, "ground_state": {"method": "r²SCAN+U", "program": "our DFT code", "energy_above_hull_meV_per_atom": 34, "magnetic_order": "ferrimagnetic", "kind_of_order_is_decided_in_this_method": false}, "notes_on_the_results": {"notes": ["The remaining notes are on the crystal's structure and ground state.", "The electrons with a U may settle in several states, and this is the lowest that a search found in this cell."]}, "run_times": {"this_property": ["Our DFT code, r²SCAN+U single point with density of states (24 atoms, 90 k-points, 720-point k-mesh for the density of states, spin-polarised): 3.5 min on 16 vCPUs (AMD EPYC)."]}}